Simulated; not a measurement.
{"formula": "RbCeAuSe3", "space_group": "Cmcm", "property": "Bader charges", "method": {"name": "r²SCAN+rVV10, with Bader's analysis of the density", "program": "our DFT code", "known_error": "In our tests on over 100 crystals, our DFT code's and VASP's mean charges of an element differed by 0.01 e in the median, and by about 0.3 e at most, in perchlorates, where our DFT code's match a calculation with all the electrons."}, "notes": ["Sites are numbered by element in the order of the structure's list, and are given only where an element's atoms differ by 0.05 e or more.", "A Bader charge is not an oxidation state: in a salt it's usually smaller, and in an alloy it also counts how the atoms share the space.", "Our own script averages the atoms' charges, and gives any maximum of the density on a bond between two like atoms of a non-metal or metalloid to those atoms.", "The values leave out spin–orbit coupling.", "The remaining notes are on the crystal's structure and ground state.", "r²SCAN leaves the 4f electron of trivalent Ce at the Fermi level, which can make an insulator a metal. A partly filled 4f shell has several states in r²SCAN, and a calculation can end in one that is up to 0.1 eV per atom above the lowest.", "With spin–orbit coupling a gap in r²SCAN+rVV10 is usually too narrow, so it needn't be nearer the real one than the gap without."], "caution": "The crystal's structure or ground state is in some doubt; see the notes after the results.", "values": {"mean_charges_e": {"Rb": 0.81, "Ce": 1.83, "Au": -0.16, "Se": -0.83}, "charges_of_unlike_sites_e": {"Se1": -0.77, "Se2": -0.85}, "mean_basin_volumes_Å3": {"Rb": 27.2, "Ce": 19.1, "Au": 24.1, "Se": 32.9}}, "structure": {"cell": {"a": 4.218, "b": 14.894, "c": 10.778}, "sites": [["Rb", "4c", 0, 0.252, 0.25], ["Ce", "4a", 0, 0, 0], ["Au", "4c", 0, 0.5426, 0.25], ["Se", "4c", 0, 0.9329, 0.25], ["Se", "8f", 0, 0.3714, 0.5446]], "relaxed_in": "r²SCAN+rVV10", "starting_structure": "a calculated one, made by putting other elements into a structure from the Materials Project or the Crystallography Open Database and relaxing it with the learned potential PET-OMat"}, "ground_state": {"method": "r²SCAN+rVV10", "program": "our DFT code", "energy_above_hull_meV_per_atom": 0, "magnetic_order": "none"}, "notes_on_the_results": {"notes": ["The remaining notes are on the crystal's structure and ground state.", "At its size, the gap in r²SCAN+rVV10 is typically 20 to 40% too narrow, by our tests, and can be under half the real one.", "Its Ce comes out tetravalent, with no moment, which is doubtful in a compound without N, O, F or Cl: in our tests Ce was trivalent in all 30 such compounds that had a gap and a measured structure, though most of their formulas ask for that. So the real crystal, if it exists, may have moments on Ce, and then a narrower gap or none, whatever the method's usual error."]}, "run_times": {"this_property": ["Our DFT code, r²SCAN+rVV10 single point with Bader charges (12 atoms, 120 k-points): 1.9 min on 4 vCPUs (Intel Xeon)."]}}